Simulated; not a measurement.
{"formula": "Ce2AuP3", "space_group": "Pnma", "property": "a calculation that gave no result", "of": {"calculation": "a Mössbauer calculation", "settings": {"element": "Au"}}, "method": {"name": "a Mössbauer calculation, for the crystal as relaxed in r²SCAN", "program": "dft"}, "notes": ["The remaining notes are on the crystal's structure and ground state.", "r²SCAN leaves the 4f electron of trivalent Ce at the Fermi level, which can make an insulator a metal. A partly filled 4f shell has several states in r²SCAN, and a calculation can end in one that is up to 0.1 eV per atom above the lowest.", "r²SCAN can give a metal moments that are too large, or that the real one lacks, and can choose the wrong order."], "caution": "The crystal's structure or ground state is in some doubt; see the notes after the results.", "structure": {"cell": {"a": 7.714, "b": 4.215, "c": 16.162}, "sites": [["Ce", "4c", 0.099, 0.25, 0.2048], ["Ce", "4c", 0.2381, 0.25, 0.4764], ["Au", "4c", 0.0078, 0.25, 0.6489], ["P", "4c", 0.0307, 0.25, 0.9063], ["P", "4c", 0.201, 0.25, 0.7984], ["P", "4c", 0.3853, 0.25, 0.0885]], "relaxed_in": "r²SCAN", "starting_structure": "a measured one from the Crystallography Open Database"}, "ground_state": {"method": "r²SCAN", "program": "dft", "energy_above_hull_meV_per_atom": 0, "magnetic_order": "ferromagnetic", "kind_of_order_is_decided_in_this_method": false}, "notes_on_the_results": {"notes": ["It was stopped before it finished.", "The remaining notes are on the crystal's structure and ground state.", "The magnetic order is undecided, since the lowest states are too close to rank with confidence."]}, "run_times": {"this_calculation": ["r²SCAN single point with electric field gradients, with its SCF unconverged, 3 runs (48 atoms, spin-polarised, 800 eV cutoff): from 52 min to 78 min (both of those: 60 k-points) on 32 vCPUs, summing to 3.4 h.", "r²SCAN single point with electric field gradients, out of memory (48 atoms, 60 k-points, spin-polarised, 800 eV cutoff): 2 s on 32 vCPUs (Intel Xeon).", "Together these used 109 vCPU-hours."]}}